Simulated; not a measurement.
{"subject": "Diffusion of one Sn adatom on Os(0001)", "series": ["Adatoms on Os(0001), in which the adatom changes", "Sn adatoms on metals' close-packed faces, in which the substrate's metal changes"], "substrate": "The cell has Os₆₄ and one adatom, in 10.92 × 10.92 Å at 60°, and is 22.0 Å high. It was cut from the hcp crystal (a = 2.731 Å in r²SCAN+rVV10, and r²SCAN+rVV10's c/a of 1.578), with close-packed rows along x, and its lowest 32 atoms are held. The clean slab was relaxed in each semilocal method, also from one random shake, which found nothing lower by over 0.02 eV. No other reconstruction was tried, whatever the real face does.", "method": {"r²SCAN+rVV10": "Plane-wave PAW in the DFT code, with a cutoff of 570 eV (the middle of a smooth one), 3 × 3 k-points centred on Γ, Gaussian smearing of 0.15 eV extrapolated to zero, and a dipole correction. Sites and saddles were run without spin, unless a test of each found a lower magnetic state. Each site and saddle is converged to 0.03 eV/Å on DFT's own forces, and each saddle's DFT curvature along its path is negative or nearly zero, unless a doubt says otherwise. Forces had an SCF tolerance of 1e-6 eV an atom, which is looser than the default. Each energy had the default, and the program's search for lower electronic states.", "PBEsol": "Converged in the same way at its own lattice constant (-0.1%), with a cutoff of 420 eV. Its points began at r²SCAN+rVV10's, and it had no search of its own for other sites or paths.", "RPBE": "Converged in the same way at its own lattice constant (+1.2%), with a cutoff of 420 eV. Its points began at r²SCAN+rVV10's, and it had no search of its own for other sites or paths.", "search": "The learned potential PET-MAD-S v1.6.0 and then PET-OMat-S v1.0.0, corrected to this case's 14 r²SCAN+rVV10 points, proposed the structures. From 6 unlike places it found 2 sites and traced 2 paths between sites, and 4 exchanges with one surface atom, of which DFT followed the lowest if it came within about 0.6 eV of the hops. Every energy here is DFT's, but which sites a saddle joins, and the stability of each point in other directions, rest on that corrected potential. An exchange that DFT didn't follow can still end far below the adatom's lowest site.", "left_out": "The energies have no zero-point or thermal part, and no spin–orbit coupling. The cell is neutral, and the surface has no defects but those named."}, "known_errors": ["Against 87 measured barriers on flat faces, mostly of metals, r²SCAN+rVV10's median error is 26% (0.08 eV), more often too high than too low, which misses our mark of 20%. Between cases that share an adatom or a substrate and differ by over 0.1 eV, it has the right order in 169 of 186 pairs, with a mean error of 47% of the mean difference. The measurements have errors too, and those of different laboratories sometimes differ severalfold. On the 67 that all three have, the median errors are 25% in r²SCAN+rVV10, 26% in PBEsol and 19% in RPBE.", "Against 26 measured adsorption energies of metal atoms, nearly all on metals, r²SCAN+rVV10's median error is 26% (0.53 eV; always guessing the measured median gives 15%), and it binds too strongly in 21. That misses our mark of 10%.", "A harder search from other starts, begun on another potential, was made for 24 random cases of this sort. It changed none of 31 barriers by over 0.03 eV, and 2 more had a value in only one of the searches. Rearranged structures are only met by chance, and it met one over 0.1 eV below the usual search's lowest in 1 of those cases. In one its lowest site was 1.6 eV (20%) higher.", "In 15 random cases on flat metals, two more layers with a finer k-mesh and more vacuum changed barriers by a mean of 0.01 eV (2% of their mean size) and at most 0.03 eV, and adsorption energies by a mean of 0.04 eV (1% or less of their mean size) and at most 0.14 eV. In 1 case the larger cell gave no barrier. In one more the two cells' lowest sites were unlike structures, 2.8 eV apart.", "In 11 random cases on flat metals, a wider cell changed barriers by a mean of 0.01 eV (3% of their mean size) and at most 0.07 eV, and adsorption energies by a mean of 0.04 eV (1% of their mean size) and at most 0.11 eV. In one more the two cells' lowest sites were unlike structures, 1.1 eV apart."], "meanings": "An adsorption energy is from the clean slab and the free atom, and is negative where the atom binds. A barrier for hopping is the highest saddle on the lowest route that was found from the adatom's lowest site to a copy of it, less that site's energy. A structure counts as rearranged, and not as a site, if an atom of the slab has left its place, or if the adatom lies over 2 Å below where it would touch the slab from above (by covalent radii).", "energies_eV": {"barrier for hopping, in the easiest direction": {"r²SCAN+rVV10": 0.141, "PBEsol": 0.119, "RPBE": 0.098}, "adsorption energy": {"r²SCAN+rVV10": -4.803, "PBEsol": -4.848, "RPBE": -3.972}}, "agreement_between_methods": ["The barrier for hopping spans 0.043 eV among these 3 methods, or 36% of their mean size.", "The adsorption energy spans 0.876 eV among these 3 methods, or 19% of their mean size.", "They agree on the sign of each energy that more than one of them gives."], "rates_per_second": {"about": "At 25, 100, 250 and 400 °C, for crossing one copy of that saddle from the site that its barrier counts from, by transition-state theory with no tunnelling or recrossing. Every method takes r²SCAN+rVV10's prefactors, which treat the adatom alone, on a held slab, as a quantum harmonic oscillator. The prefactors haven't been checked against measurements, and an error of 0.1 eV in a barrier changes a rate 49-fold at 25 °C and 5.6-fold at 400 °C.", "hopping, in the easiest direction": {"prefactor": "1.4e12, 1.4e12, 1.4e12, 1.4e12 (from vibrations of 1.8, 1.8 and 4.4 THz at the site, and 2.2 and 4.6 THz across the saddle)", "note": "The barrier is under 3 kT from 250 °C in PBEsol and RPBE, and from 400 °C in r²SCAN+rVV10. The motion is then no longer by separate hops, and the rate is only a scale.", "r²SCAN+rVV10": "6.0e9, 1.8e10, 6.3e10, 1.3e11", "PBEsol": "1.4e10, 3.6e10, 1.0e11, 1.9e11", "RPBE": "3.2e10, 6.9e10, 1.6e11, 2.7e11", "fastest_over_slowest": "5.3, 3.8, 2.6, 2.1"}}, "routes_in_r²SCAN+rVV10": {"barrier for hopping, in the easiest direction": "Routes of this height span the whole plane. On the corrected potential one of them has 2 moves, of 1.6 and 1.6 Å, and advances by (1.4, -2.4) Å."}, "sites_and_saddles_in_r²SCAN+rVV10": {"lowest site": {"place": "an hcp hollow (above an atom of the second layer)", "nearest_neighbours_A": "3 Os at 2.76", "height_over_the_clean_slab's_outermost_atom_A": 2.22, "most_displaced_atom_of_the_slab": "Os, by 0.10 Å", "adatom's_Bader_charge_e": 0.47, "adatom's_Hirshfeld_moment_muB": 0.0, "change_in_the_work_function_eV": -0.28, "atoms_around_the_adatom_A": "Sn 0.00 0.00 0.00; Os 1.44 -0.83 -2.19; Os -1.45 -0.83 -2.19; Os 0.00 1.67 -2.19; Os 0.00 -3.17 -2.23; Os 2.74 1.58 -2.23; Os -2.74 1.58 -2.23"}, "saddle of the hop": {"energy_over_the_lowest_site_eV": 0.141, "place": "0.2 Å from a bridge", "nearest_neighbours_A": "1 Os at 2.70, 1 Os at 2.71, 1 Os at 3.13", "height_over_the_clean_slab's_outermost_atom_A": 2.31, "most_displaced_atom_of_the_slab": "Os, by 0.06 Å", "adatom's_Bader_charge_e": 0.49, "adatom's_Hirshfeld_moment_muB": 0.0, "change_in_the_work_function_eV": -0.29, "adatom's_rough_share_of_the_motion_along_the_path": 0.98, "atoms_around_the_adatom_A": "Sn 0.00 0.00 0.00; Os -0.90 1.12 -2.29; Os 0.52 -1.34 -2.29; Os 1.85 1.07 -2.29; Os -2.26 -1.31 -2.30; Os 0.49 3.44 -2.32; Os 3.22 -1.30 -2.32"}, "other site 1": {"energy_over_the_lowest_site_eV": 0.115, "place": "an fcc hollow (above no atom of the second layer)", "nearest_neighbours_A": "3 Os at 2.78", "height_over_the_clean_slab's_outermost_atom_A": 2.3, "most_displaced_atom_of_the_slab": "Os, by 0.04 Å", "adatom's_Bader_charge_e": 0.49, "adatom's_Hirshfeld_moment_muB": 0.0, "change_in_the_work_function_eV": -0.26, "atoms_around_the_adatom_A": "Sn 0.00 0.00 0.00; Os 1.39 0.80 -2.28; Os -1.39 0.80 -2.28; Os 0.00 -1.61 -2.27; Os 0.00 3.16 -2.30; Os 2.73 -1.58 -2.30; Os -2.74 -1.58 -2.30"}}, "clean_surface": {"work_function_eV": {"r²SCAN+rVV10": 5.48, "PBEsol": 5.47, "RPBE": 5.2}, "top_layer's_d_band_centre_from_the_Fermi_level_eV": {"r²SCAN+rVV10": {"Os": -1.7}}}, "free_atom": {"moment_muB": {"r²SCAN+rVV10": 2.0, "PBEsol": 2.0, "RPBE": 2.0}, "has_fractional_occupations_in": ["PBEsol"]}, "run_times": ["r²SCAN+rVV10 relaxation of a bulk metal in the DFT code (2 atoms): 18 s on 8 vCPUs (AMD EPYC).", "r²SCAN+rVV10 relaxation of a clean slab (64 atoms): 483 s on 16 vCPUs (AMD EPYC).", "search for sites and paths on the learned potential PET-MAD-S v1.6.0 (65 atoms): 151 s on 8 vCPUs (AMD EPYC).", "r²SCAN+rVV10 single points that steer the search in the DFT code, 2 runs (65 atoms): 10 to 29 s each on one H100.", "search for sites and paths on the learned potential PET-OMat-S v1.0.0, corrected to the DFT points so far, 3 runs (65 atoms): 89 to 222 s each on 8 vCPUs (AMD EPYC).", "r²SCAN+rVV10 points that settle a minimum, and its search for lower states, in the DFT code, 2 runs (65 atoms): 46 to 58 s each on one H100.", "r²SCAN+rVV10 points that settle a saddle, and its search for lower states, in the DFT code (65 atoms): 59 s on one H100.", "r²SCAN+rVV10 single point of a clean slab, with the search for lower states, in the DFT code (64 atoms): 1,715 s on 16 vCPUs (Intel Xeon).", "r²SCAN+rVV10 states of a free atom in the DFT code (1 atoms): 113 s on 8 vCPUs (AMD EPYC).", "r²SCAN+rVV10 single points for the adatom's vibrations in the DFT code, 2 runs (65 atoms): 22 to 23 s each on one H100.", "PBEsol relaxation of a bulk metal in the DFT code (2 atoms): 9 s on 8 vCPUs (AMD EPYC).", "PBEsol relaxation of a clean slab, 2 runs (64 atoms): 23 to 319 s each on 16 vCPUs (AMD EPYC).", "PBEsol single point of a clean slab, with the search for lower states, in the DFT code (64 atoms): 318 s on 16 vCPUs (AMD EPYC).", "PBEsol states of a free atom in the DFT code (1 atoms): 70 s on 8 vCPUs (AMD EPYC).", "PBEsol points that settle a minimum, and its search for lower states, in the DFT code, 2 runs (65 atoms): 23 s each on one H100.", "PBEsol points that settle a saddle, and its search for lower states, in the DFT code (65 atoms): 28 s on one H100.", "RPBE relaxation of a bulk metal in the DFT code (2 atoms): 9 s on 8 vCPUs (AMD EPYC).", "RPBE relaxation of a clean slab, 2 runs (64 atoms): 32 to 323 s each on 16 vCPUs (AMD EPYC).", "RPBE single point of a clean slab, with the search for lower states, in the DFT code (64 atoms): 361 s on 16 vCPUs (AMD EPYC).", "RPBE states of a free atom in the DFT code (1 atoms): 39 s on 8 vCPUs (AMD EPYC).", "RPBE points that settle a minimum, and its search for lower states, in the DFT code, 2 runs (65 atoms): 43 to 67 s each on one H100.", "RPBE points that settle a saddle, and its search for lower states, in the DFT code (65 atoms): 27 s on one H100."]}